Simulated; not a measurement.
{"formula": "C17H13FN2OS", "space_group": "P-1", "property": "electric field gradients and quadrupole couplings", "method": {"name": "r²SCAN+rVV10", "program": "dft", "known_error": "In our tests on 74 crystals, 83 quadrupole couplings of various elements lay typically 10% from the measured ones, and within 25% four times in five, though small ones can be far off."}, "notes": ["The gradients are for atoms at rest. Vzz is the tensor's principal value of largest size. A coupling is the size of eQVzz/h, for the isotope's tabulated quadrupole moment Q (Stone, IAEA, INDC(NDS)-0833, 2021). A site's number counts its element's sites in the structure's order.", "Our tests had no ²H, and no ¹⁴N in a molecule. Where water or a CH₃, NH₃ or NH₄ group turns, a measured coupling is an average, and can be far smaller."], "caution": "Some of these results are doubtful; see the notes after them.", "values": {"sites": {"C1": {"Vzz_1e21_V_per_m2": 3.17, "asymmetry": 0.05}, "C2": {"Vzz_1e21_V_per_m2": 2.94, "asymmetry": 0.14}, "C3": {"Vzz_1e21_V_per_m2": 2.56, "asymmetry": 0.42}, "C4": {"Vzz_1e21_V_per_m2": 3.19, "asymmetry": 0.16}, "C5": {"Vzz_1e21_V_per_m2": 3.19, "asymmetry": 0.13}, "C6": {"Vzz_1e21_V_per_m2": 2.64, "asymmetry": 0.07}, "C7": {"Vzz_1e21_V_per_m2": 3.02, "asymmetry": 0.15}, "C8": {"Vzz_1e21_V_per_m2": 3.01, "asymmetry": 0.21}, "C9": {"Vzz_1e21_V_per_m2": 2.13, "asymmetry": 0.88}, "C10": {"Vzz_1e21_V_per_m2": 2.94, "asymmetry": 0.16}, "C11": {"Vzz_1e21_V_per_m2": -2.26, "asymmetry": 0.52}, "C12": {"Vzz_1e21_V_per_m2": 3.05, "asymmetry": 0.1}, "C13": {"Vzz_1e21_V_per_m2": -4.4, "asymmetry": 0.86}, "C14": {"Vzz_1e21_V_per_m2": 2.86, "asymmetry": 0.89}, "C15": {"Vzz_1e21_V_per_m2": 1.8, "asymmetry": 0.62}, "C16": {"Vzz_1e21_V_per_m2": 2.12, "asymmetry": 0.31}, "C17": {"Vzz_1e21_V_per_m2": 3.66, "asymmetry": 0.46}, "H1": {"Vzz_1e21_V_per_m2": 2.9, "asymmetry": 0.05, "isotope": "2H", "quadrupole_coupling_size_MHz": 0.2, "highest_NQR_line_MHz": 0.153}, "H2": {"Vzz_1e21_V_per_m2": 2.85, "asymmetry": 0.07, "isotope": "2H", "quadrupole_coupling_size_MHz": 0.197, "highest_NQR_line_MHz": 0.151}, "H3": {"Vzz_1e21_V_per_m2": 3.21, "asymmetry": 0.17, "isotope": "2H", "quadrupole_coupling_size_MHz": 0.222, "highest_NQR_line_MHz": 0.176}, "H4": {"Vzz_1e21_V_per_m2": 2.9, "asymmetry": 0.08, "isotope": "2H", "quadrupole_coupling_size_MHz": 0.201, "highest_NQR_line_MHz": 0.154}, "H5": {"Vzz_1e21_V_per_m2": 2.86, "asymmetry": 0.07, "isotope": "2H", "quadrupole_coupling_size_MHz": 0.198, "highest_NQR_line_MHz": 0.152}, "H6": {"Vzz_1e21_V_per_m2": 2.88, "asymmetry": 0.06, "isotope": "2H", "quadrupole_coupling_size_MHz": 0.199, "highest_NQR_line_MHz": 0.152}, "H7": {"Vzz_1e21_V_per_m2": 2.79, "asymmetry": 0.07, "isotope": "2H", "quadrupole_coupling_size_MHz": 0.193, "highest_NQR_line_MHz": 0.148}, "H8": {"Vzz_1e21_V_per_m2": 2.87, "asymmetry": 0.06, "isotope": "2H", "quadrupole_coupling_size_MHz": 0.198, "highest_NQR_line_MHz": 0.152}, "H9": {"Vzz_1e21_V_per_m2": 2.68, "asymmetry": 0.08, "isotope": "2H", "quadrupole_coupling_size_MHz": 0.186, "highest_NQR_line_MHz": 0.143}, "H10": {"Vzz_1e21_V_per_m2": 2.69, "asymmetry": 0.07, "isotope": "2H", "quadrupole_coupling_size_MHz": 0.186, "highest_NQR_line_MHz": 0.143}, "H11": {"Vzz_1e21_V_per_m2": 2.89, "asymmetry": 0.06, "isotope": "2H", "quadrupole_coupling_size_MHz": 0.199, "highest_NQR_line_MHz": 0.152}, "H12": {"Vzz_1e21_V_per_m2": 2.9, "asymmetry": 0.07, "isotope": "2H", "quadrupole_coupling_size_MHz": 0.2, "highest_NQR_line_MHz": 0.154}, "H13": {"Vzz_1e21_V_per_m2": 2.65, "asymmetry": 0.06, "isotope": "2H", "quadrupole_coupling_size_MHz": 0.183, "highest_NQR_line_MHz": 0.14}, "O": {"Vzz_1e21_V_per_m2": -14.6, "asymmetry": 0.13, "isotope": "17O", "quadrupole_coupling_size_MHz": 9.02, "highest_NQR_line_MHz": 2.7}, "N1": {"Vzz_1e21_V_per_m2": -7.08, "asymmetry": 0.3, "Vzz_axis": "at 89° to the line to its nearest atom, an H", "isotope": "14N", "quadrupole_coupling_size_MHz": 3.5, "highest_NQR_line_MHz": 2.88}, "N2": {"Vzz_1e21_V_per_m2": -6.86, "asymmetry": 0.16, "Vzz_axis": "at 88° to its shortest bond (to C)", "isotope": "14N", "quadrupole_coupling_size_MHz": 3.39, "highest_NQR_line_MHz": 2.68}, "S": {"Vzz_1e21_V_per_m2": 19.8, "asymmetry": 0.78, "isotope": "33S", "quadrupole_coupling_size_MHz": 33.2, "highest_NQR_line_MHz": 18.2}, "F": {"Vzz_1e21_V_per_m2": 27.3, "asymmetry": 0.17}}}, "structure": {"cell": {"a": 5.864, "b": 10.764, "c": 11.298, "alpha": 83.5, "beta": 77.25, "gamma": 76.36}, "sites": [["C", "2i", -0.0214, 0.0535, 0.1615], ["C", "2i", 0.1285, 0.1362, 0.6606], ["C", "2i", 0.0593, 0.9226, 0.3431], ["C", "2i", 0.107, 0.0206, 0.254], ["C", "2i", 0.1996, 1.0101, 0.8441], ["C", "2i", 0.1916, 0.6536, 0.0475], ["C", "2i", 0.2542, 0.1038, 0.7541], ["C", "2i", 0.2061, 0.8876, 0.4338], ["C", "2i", 0.2484, 0.5814, 0.6016], ["C", "2i", 0.2615, 0.6042, 0.9335], ["C", "2i", 0.2402, 0.78, 0.5079], ["C", "2i", 0.3331, 0.7226, 0.085], ["C", "2i", 0.3906, 0.309, 0.1038], ["C", "2i", 0.4068, 0.7573, 0.5927], ["C", "2i", 0.4719, 0.623, 0.855], ["C", "2i", 0.4545, 0.2588, 0.9907], ["C", "2i", 0.4498, 0.4292, 0.2687], ["H", "2i", 0.0141, 0.13, 0.094], ["H", "2i", 0.0282, 0.6378, 0.1082], ["H", "2i", 0.0429, 0.6457, 0.4715], ["H", "2i", 0.1848, 0.2026, 0.5869], ["H", "2i", 0.1526, 0.5502, 0.9035], ["H", "2i", 0.2988, 0.9835, 0.9169], ["H", "2i", 0.2447, 0.0704, 0.2594], ["H", "2i", 0.2781, 0.7619, 0.1737], ["H", "2i", 0.2676, 0.4198, 0.3093], ["H", "2i", 0.3137, 0.9545, 0.4425], ["H", "2i", 0.3982, 0.1509, 0.7549], ["H", "2i", 0.3391, 0.2068, 0.9636], ["H", "2i", 0.4567, 0.5302, 0.2626], ["O", "2i", 0.4661, 0.176, 0.3879], ["N", "2i", 0.1511, 0.6692, 0.5207], ["N", "2i", 0.3965, 0.6356, 0.648], ["S", "2i", 0.2025, 0.4338, 0.6382], ["F", "2i", 0.1829, 0.2923, 0.1768]], "relaxed_in": "r²SCAN+rVV10", "starting_structure": "a measured one from the Crystallography Open Database"}, "ground_state": {"method": "r²SCAN+rVV10", "program": "dft", "energy_above_hull_meV_per_atom": 225, "magnetic_order": "none"}, "notes_on_the_results": {"notes": ["By Löwdin's projections, N1's p orbital along the axis of Vzz holds 1.56 electrons, and the two across it 1.23 each on average; N2's p orbital along the axis of Vzz holds 1.52 electrons, and the two across it 1.19 each on average. These counts move charge from anions to cations, so they compare only between sites with like neighbours, and to about 0.03 electron. In our tests such counts followed large changes of a gradient, but not always those of about 10%.", "Where the asymmetry is near 1, Vzz's sign and axis say little.", "The remaining notes are on the crystal's structure and ground state.", "The crystal's relaxation moved far from the starting structure.", "Its volume ends 8% smaller and its cell's a ends 9% shorter than in the measured structure from which it began. The calculation leaves out thermal and zero-point expansion.", "In our tests on crystals of molecules, so narrow a gap in r²SCAN+rVV10 was typically 25 to 40% narrower than HSE06's, which may itself be too narrow."]}, "run_times": {"this_property": ["r²SCAN+rVV10 single point with electric field gradients (70 atoms, 72 k-points): 49 s on 16 vCPUs (Intel Xeon).", "r²SCAN+rVV10 single point (70 atoms, 72 k-points): 65 s on 16 vCPUs (Intel Xeon).", "Together these used 30 vCPU-minutes."]}}